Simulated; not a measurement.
{"formula": "YCuSe2", "space_group": "P2/m", "property": "point defect", "of": {"defect": "Se vacancy", "site": ["Se", "2n", 0.2557, 0.5, 0.1711]}, "method": {"name": "r²SCAN supercell at one k-point, searched from several starting structures in PBEsol, corrected for its size, and set against HSE06's band edges", "program": "VASP 6.6.1, with our DFT code for the band edges and the permittivity, and pydefect 0.10.1 for the correction", "known_error": "Seven anion vacancies' levels were 0.6 eV from measured ones on average; formation energies were 0.5 eV off for Schottky and Frenkel pairs, nearly all in halides, and a like calculation of neutral oxygen vacancies was 0.8 eV off."}, "notes": ["Charges from +2 to −2 were calculated, in a supercell of 48 atoms whose images lie 9.5 Å apart. There, at one mean-value k-point, away from Γ, VASP relaxed twelve defect structures with PBEsol, and then, with r²SCAN, the best at each charge that the defect held. A relaxation stops, often at its first step in the second functional, once it is predicted to gain under 4 meV more in the first or 8 meV in the second, and that gain is counted. One that runs out of steps may have up to 50 meV left. The size correction (after Kumagai and Oba) uses a static permittivity of 11.6 to 17.1 by axis. Of two sites it is on the one that is lowest at a charge of +2, by 0.02 eV in PBEsol. Its other charges were started only there, and on another site its levels may differ.", "The remaining notes are on the crystal's structure and ground state.", "r²SCAN puts Cu's and Ag's filled d levels too high, so such a compound's gap is typically 0.6 to 1.1 eV too narrow, and can close."], "caution": "Some of these results are doubtful; see the notes after them.", "structure": {"cell": {"a": 6.448, "b": 4.07, "c": 7.048, "beta": 91.22}, "sites": [["Y", "1a", 0, 0, 0], ["Y", "1f", 0, 0.5, 0.5], ["Cu", "2m", 0.3663, 0, 0.3397], ["Se", "2m", 0.2532, 0, 0.6718], ["Se", "2n", 0.2557, 0.5, 0.1711]], "relaxed_in": "r²SCAN", "starting_structure": "a calculated one from the Alexandria database"}, "values": {"host_band_gap_eV": 1.61, "stable_charges": [2, 0], "transition_levels": [{"charges": "+2/0", "above_valence_band_eV": 0.79, "below_conduction_band_eV": 0.82}], "formation_energy_with_fermi_level_at_valence_band_top_eV": {"+2": 1.79, "+1": 2.7, "0": 3.38, "-1": 5.15, "-2": 7.18}, "formation_energy_with_fermi_level_in_mid_gap_eV": 3.38, "growth_for_these_energies": {"favours_the_defect": "most", "chemical_potentials_from_elements_at_0_K_eV": {"Se": -0.48}, "in_equilibrium_with": ["the phases into which the crystal would decompose, in its place", "elemental Cu", "solid Cu₃Se₂ from the Materials Project"]}, "capture_of_a_carrier": {"charge_before": 1, "captures": "hole", "zero_phonon_line_eV": 0.9, "relaxation_energy_eV": 0.4, "mean_phonon_energy_meV": 17, "huang_rhys_factor": 23.2, "classical_barrier_to_nonradiative_capture_eV": 0.16, "emission_peak_if_radiative_eV": 0.5, "emission_width_at_300_K_eV": 0.35}}, "ground_state": {"method": "r²SCAN", "program": "our DFT code", "energy_above_hull_meV_per_atom": 7, "magnetic_order": "none"}, "notes_on_the_results": {"notes": ["Aligned by the mean electrostatic potential, HSE06's valence-band top lies 0.48 eV below r²SCAN's, and its conduction-band bottom 0.07 eV above r²SCAN's, whose gap is 1.05 eV with the supercell's settings. Unless it is said below, a deep level stays put while those edges move, so its depth changes by that edge's shift.", "The level (+2/0) takes more than one electron at once (negative U), and there the charge +1 lies 0.11 eV higher. No negative state was found to be stable in the gap (though the crossing (0/−1) lies only 0.16 eV inside the conduction band).", "At a charge of +2, its 2 nearest Cu (at first 2.45 Å away) move about 0.85 Å outwards, and its 3 nearest Y (at first 2.87 Å away) move about 0.25 Å outwards. At a charge of 0, its 2 nearest Cu (at first 2.45 Å away) move about 0.7 Å inwards, and its 3 nearest Y (at first 2.87 Å away) move about 0.05 Å outwards.", "These energies put the crystal 7 meV per atom above its competing phases of other formulas, which is within the functional's error, so it is taken as level with them, which narrows the chemical potentials' range or fixes them.", "At a charge of +1 the defect can capture a hole from the valence-band top, which frees 0.90 eV. The atoms then move, by 4.5 amu^½ Å in mass-weighted distance, and give 0.40 eV to phonons, so the emission peaks at 0.50 eV. Of that relaxation, 0.10 eV is the correction for the cell's size, mostly for the ions' polarisation beyond it. The motion and its forces are only those within the cell. By the forces that set off that motion, the phonons' mean energy is 17 meV, and so the Huang–Rhys factor is 23. That makes the band 0.20 eV wide at half its height in the cold, and 0.35 eV at 300 K. The two states' parabolas cross 0.16 eV up, which is the classical barrier to capture without light. Any error in HSE06's gap passes into these energies. This capture is at the level (+2/+1), 0.90 eV above the valence-band top and 0.70 eV below the conduction-band bottom. That isn't among the levels above, since the state at a charge of +1 misses being stable by 0.11 eV where it comes nearest. In that state, with one unpaired electron and 71% of the atoms' spin on three Y, its 2 nearest Cu (at first 2.45 Å away) move about 0.6 Å outwards, and its 3 nearest Y (at first 2.87 Å away) move about 0.05 Å outwards. Stiff modes rule the phonons' mean energy, so the Huang–Rhys factor is a lower bound. In our tests in GaN, this method's emission peaks were 0.15 to 0.9 eV too low.", "Another form of this crystal is 4 meV per atom lower, so this one may be unstable to a distortion that this supercell can't hold."]}, "run_times": {"this_property": ["Our DFT code, r²SCAN single point (8 atoms, 48 k-points): 9 s on 4 vCPUs (Intel Xeon).", "Our DFT code, HSE06 single point with band energies (8 atoms, 105 k-points, bands at 3 k-points): 3.4 min on 16 vCPUs (Intel Xeon).", "Our DFT code, r²SCAN single point with band energies (8 atoms, 96 k-points, bands at 4 k-points): 24 s on 4 vCPUs (Intel Xeon).", "Our DFT code, r²SCAN DFPT Γ-point phonons, permittivity and Born charges with their ground state (8 atoms, 128 k-points, 432-point k-mesh for the density and further k-points of its own for the field's response): 4.1 min on 16 vCPUs (Intel Xeon).", "pydefect, finite-size charge corrections, 16 runs: 2 to 4 s each on 4 vCPUs, summing to 42 s.", "Its runs, timed or not, include those on the perfect crystal, and any on an element, but not those behind its hull of competing phases."]}}